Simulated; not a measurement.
{"formula": "Ag4Zn2F9", "space_group": "C2/c", "property": "Bader charges", "method": {"name": "r²SCAN, with Bader's analysis of the density", "program": "our DFT code", "known_error": "In our tests on over 100 crystals, our DFT code's and VASP's mean charges of an element differed by 0.01 e in the median, and by about 0.3 e at most, in perchlorates, where our DFT code's match a calculation with all the electrons."}, "notes": ["A Bader charge is not an oxidation state: in a salt it's usually smaller, and in an alloy it also counts how the atoms share the space.", "Our own script averages the atoms' charges, and gives any maximum of the density on a bond between two like atoms of a non-metal or metalloid to those atoms.", "Electrons between the atoms, as in an electride, count as an atom's unless the density has a maximum there.", "The remaining notes are on the crystal's structure and ground state.", "Without a U, r²SCAN can turn an insulating oxide or halide with moments into a metal.", "r²SCAN can give a metal moments that are too large, or that the real one lacks, and can choose the wrong order."], "caution": "The crystal's structure or ground state is in some doubt; see the notes after the results.", "structure": {"cell": {"a": 10.022, "b": 5.727, "c": 14.842, "beta": 94.99}, "sites": [["Ag", "8f", 0.1646, 0.0158, 0.1905], ["Ag", "8f", 0.174, 0.0273, 0.4822], ["Zn", "8f", 0.0045, 0.4898, 0.8499], ["F", "4e", 0, 0.7638, 0.25], ["F", "8f", -0.0016, 0.1935, 0.4055], ["F", "8f", 0.1325, 0.3718, 0.2556], ["F", "8f", 0.1428, 0.3259, 0.5989], ["F", "8f", 0.1618, 0.3605, 0.9221]], "relaxed_in": "r²SCAN", "starting_structure": "a calculated one from the Alexandria database"}, "values": {"mean_charges_e": {"Ag": 0.91, "Zn": 1.51, "F": -0.74}, "mean_basin_volumes_Å3": {"Ag": 18.2, "Zn": 8.9, "F": 13.5}}, "ground_state": {"method": "r²SCAN", "program": "our DFT code", "energy_above_hull_meV_per_atom": 50, "magnetic_order": "ferromagnetic", "kind_of_order_is_decided_in_this_method": false}, "notes_on_the_results": {"notes": ["The remaining notes are on the crystal's structure and ground state.", "The magnetic order is undecided, since the lowest states are too close to rank with confidence.", "The ground state's Fermi level lies about 0.1 eV below a gap of about 1.6 eV, with 2 holes between them for every 30 atoms."]}, "run_times": {"this_property": ["Our DFT code, r²SCAN single point with Bader charges (30 atoms, 225 k-points, spin-polarised): 2.4 min on 16 vCPUs (AMD EPYC)."]}}